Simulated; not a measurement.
{"material": "amorphous SiO₂/largely crystalline HfO₂ with an oxide layer of 75% Sr and 25% Y", "family": "dipole layers between amorphous silica and largely crystalline hafnia", "design": {"dopant": "Y", "codopant": "Sr", "share": 75}, "added_cations_1e14_per_cm2": {"Sr": 5.44, "Y": 1.81}, "method": "Learned potentials made this structure. NEP89 quenched the two films, and PET-MAD relaxed them, and then, with every mass set to 25 u, melted the middle of the stack at 5000 K, held it at 3200 K for 4.5 ps, cooled it to 1400 K in 9 ps and then to 100 K, and relaxed it. r²SCAN at 500 eV (PAW, Γ point, dipole correction) then relaxed it for up to 12 steps, towards 0.12 eV/Å. Atoms tagged 0 stayed where the potentials put them, and those tagged 2 moved as one body. The undoped stacks' and crystalline oxides' values were calculated beforehand in the DFT code, with the same PAW files. A threshold shift is the vacuum step of a blank, which is the same stack with a layer of HfO₂, less this stack's.", "check_against_measurements": "This method missed its check: for six elements, differences between mean shifts were 0.32 V off, where 0.25 was allowed and predicting no change gives 0.44. That supports a large change's direction, and not its size. The other quantities are unchecked. Measured with Sr alone, in other stacks: the most negative of five caps of unknown dose (Kirsch et al., Applied Physics Letters, 2008), whose shifts were 0.25 to 0.6 V in size (Sivasubramani et al., VLSI Symposium 2007). Measured with Y alone, in other stacks: −0.14 V for 0.1 nm of its oxide, and −0.22 V for 0.7 nm (Zheng et al., IEEE Transactions on Electron Devices, 2022).", "limits": "There is no silicon channel, gate metal or fixed charge, and the layer was put at the interface by hand. The potentials have no explicit long-range electrostatics. PET-MAD's energies favour large dipoles more than r²SCAN's do, so it probably exaggerates differences between layers. The slab's free faces can set its gap. The melt's height is fixed by an assumed volume for each oxide, which the added thickness mostly repeats.", "note": "This is one small glass. Its step scatters from glass to glass by 0.6 to 1.2 V, depending on the layer, so only the mean of many is a prediction. A state's shares are as the DFT code divides it among the atoms, and another division would give other shares.", "zero_of_the_shifts": "The blank only adds HfO₂ to HfO₂, which should shift nothing, yet its vacuum step lies 0.26 ± 0.05 V from that of the stack with no layer, for an unknown cause. So the zero of these shifts is unsure by about that much, and those from the blank were mostly more negative than the measured ones.", "threshold_shift_of_all_cells_V": {"mean": -1.021, "standard_error": 0.069, "cells": 126, "mean_from_the_stack_with_no_layer": -0.76}, "r2SCAN": {"vacuum_step_hafnia_less_silica_eV": -0.361, "slab_gap_eV": 4.28, "highest_filled_state_shares": {"O": 0.95, "Si": 0.01, "Hf": 0.02, "Y": 0.0, "Sr": 0.02}, "lowest_empty_state_shares": {"O": 0.6, "Si": 0.12, "Hf": 0.03, "Y": 0.08, "Sr": 0.16}, "threshold_shift_V": -0.666, "largest_force_left_eV_per_angstrom": 0.895, "dopants": {"Sr": {"effective_coordination_number": 4.89, "oxygen_bond_angstrom": 2.534, "share_of_its_oxygens_on_Si": 0.75, "share_of_its_oxygens_on_Hf": 0.42}, "Y": {"effective_coordination_number": 4.89, "oxygen_bond_angstrom": 2.216, "share_of_its_oxygens_on_Si": 0.27, "share_of_its_oxygens_on_Hf": 0.73}}, "Si_O_Si_bridges": 41, "oxygens_on_one_Si": 14, "O_O_bonds": 0}, "structure_from_the_learned_potentials": {"cell_angstrom": [10.5, 10.5, 29.0], "elements": "O Si O Si O O O O O O Si O Si O O O O Si O Si O O O Si O O Si O O O O Si Si Si O O Si O Si O O O O O O O Si Si Si O Si O Si Si O Si O O O O Si O Si Si O O O O O O Si O O Hf O O O O O O O Hf O O Hf O O Hf Hf Hf Hf O O O O O Hf O O O O O Hf O Hf Hf Hf O Hf O Hf Hf O O O Hf O Hf Hf O O O O Hf O O O O O O Hf O O Hf O O Hf O O Hf Hf O O O O O Y Sr O O Sr Y Sr O O Sr O O Sr Sr O", "tags": "10001100010110110101101110011001111100011100111000100111100001000000010011211212221112221112221121211221212112211211211221221222211222112112221111111111111111111", "positions_angstrom": [[1.274, 2.948, 10.324], [8.499, 0.38, 6.427], [6.005, 5.307, 8.02], [9.253, 5.872, 6.962], [5.388, 0.908, 12.33], [6.856, 3.614, 9.949], [2.183, 1.842, 8.208], [8.112, 10.235, 7.87], [0.698, 2.908, 6.288], [6.412, 8.806, 9.076], [9.8, 2.844, 7.135], [0.008, 6.304, 10.688], [0.956, 1.758, 9.291], [5.594, 0.103, 7.401], [2.734, 5.831, 11.211], [7.957, 2.873, 13.418], [1.512, 9.627, 7.877], [6.489, 7.936, 10.431], [10.091, 1.973, 8.471], [9.491, 7.264, 9.816], [4.346, 4.343, 9.752], [7.318, 10.379, 5.415], [6.376, 0.73, 9.917], [4.333, 5.513, 10.99], [6.429, 9.093, 11.622], [7.854, 5.862, 6.13], [1.434, 7.113, 6.113], [9.277, 0.757, 14.341], [1.08, 9.427, 12.192], [1.994, 0.681, 5.848], [9.397, 4.352, 7.501], [1.063, 9.355, 10.619], [8.899, 1.632, 13.037], [1.107, 2.979, 11.98], [8.089, 0.644, 11.966], [5.275, 6.848, 10.557], [5.011, 2.874, 6.212], [5.503, 6.865, 5.912], [4.252, 7.87, 5.92], [7.972, 7.17, 10.55], [9.309, 8.04, 14.651], [1.169, 0.418, 10.12], [9.069, 6.907, 8.226], [4.816, 9.271, 5.204], [10.185, 8.726, 9.938], [2.399, 8.573, 9.893], [6.7, 5.418, 16.371], [2.5, 8.381, 8.268], [2.096, 2.129, 6.604], [8.59, 2.023, 6.405], [8.286, 8.035, 15.88], [5.71, 4.23, 5.631], [5.738, 3.947, 8.896], [1.203, 5.97, 11.89], [1.216, 6.794, 13.234], [6.59, 0.265, 11.51], [0.628, 4.481, 12.33], [1.685, 7.072, 7.733], [0.053, 6.23, 5.994], [9.991, 10.393, 6.121], [1.025, 9.971, 6.347], [5.13, 4.87, 12.224], [6.66, 10.376, 8.583], [6.28, 5.552, 6.419], [3.852, 8.416, 7.387], [5.303, 1.534, 5.33], [3.381, 3.003, 6.178], [5.571, 2.79, 7.757], [1.128, 8.597, 5.518], [10.333, 2.029, 12.328], [5.718, 0.02, 5.778], [2.946, 6.941, 5.427], [7.576, 9.486, 16.124], [4.635, 9.293, 18.426], [6.393, 9.181, 21.976], [0.873, 7.801, 19.394], [6.282, 8.184, 18.194], [6.391, 3.935, 21.977], [2.963, 8.155, 18.201], [8.143, 3.608, 23.788], [8.143, 8.86, 23.789], [4.641, 5.049, 22.271], [7.099, 6.839, 15.642], [4.571, 2.644, 19.752], [9.902, 1.34, 19.626], [9.892, 9.183, 21.973], [1.15, 1.166, 23.736], [8.142, 10.298, 22.263], [2.881, 6.696, 19.616], [2.894, 1.452, 19.718], [8.276, 4.021, 18.453], [9.895, 1.208, 21.782], [4.644, 1.166, 23.735], [2.889, 3.936, 21.978], [8.189, 7.868, 19.835], [8.196, 2.571, 19.942], [4.643, 10.296, 22.264], [6.421, 0.267, 18.175], [1.14, 3.606, 23.796], [9.772, 2.686, 17.98], [1.16, 0.022, 20.113], [6.392, 6.459, 21.786], [2.892, 7.712, 23.367], [4.713, 5.293, 19.999], [2.891, 2.46, 23.363], [4.67, 4.105, 18.227], [9.892, 2.462, 23.364], [4.598, 0.083, 20.091], [7.988, 9.366, 18.362], [1.138, 8.86, 23.79], [1.142, 5.047, 22.27], [9.812, 6.622, 19.666], [6.502, 5.565, 18.04], [2.894, 1.213, 21.776], [1.162, 5.368, 20.151], [1.205, 9.336, 18.12], [4.638, 3.606, 23.791], [6.357, 6.794, 19.705], [3.518, 1.004, 16.275], [9.895, 3.932, 21.977], [8.135, 1.17, 23.733], [9.85, 10.375, 18.166], [1.148, 6.419, 23.74], [1.141, 10.299, 22.262], [8.132, 0.067, 20.116], [2.897, 6.462, 21.783], [2.89, 9.187, 21.981], [9.892, 6.458, 21.786], [8.144, 6.418, 23.741], [9.924, 5.338, 18.119], [6.401, 1.565, 19.684], [6.39, 1.209, 21.777], [4.643, 8.856, 23.789], [6.393, 7.71, 23.368], [2.962, 5.353, 18.089], [8.11, 5.29, 20.11], [9.892, 7.715, 23.365], [6.472, 2.973, 18.116], [2.764, 0.228, 18.108], [6.39, 2.461, 23.361], [8.144, 5.048, 22.268], [4.642, 6.416, 23.745], [2.145, 0.794, 14.978], [4.616, 7.818, 20.011], [7.946, 4.373, 16.341], [4.398, 9.695, 16.424], [1.178, 4.015, 18.345], [3.856, 1.879, 10.634], [5.271, 4.706, 16.06], [2.569, 2.637, 12.518], [0.539, 6.679, 15.483], [0.544, 9.913, 14.281], [4.472, 3.364, 13.945], [1.049, 8.899, 16.216], [3.173, 2.744, 17.563], [5.744, 9.757, 14.507], [9.021, 7.783, 17.331], [5.182, 1.549, 15.318], [7.612, 1.876, 15.952], [7.662, 4.674, 11.829], [1.193, 2.519, 19.819]]}, "structure_after_r2SCAN": {"cell_angstrom": [10.5, 10.5, 29.0], "elements": "O Si O Si O O O O O O Si O Si O O O O Si O Si O O O Si O O Si O O O O Si Si Si O O Si O Si O O O O O O O Si Si Si O Si O Si Si O Si O O O O Si O Si Si O O O O O O Si O O Hf O O O O O O O Hf O O Hf O O Hf Hf Hf Hf O O O O O Hf O O O O O Hf O Hf Hf Hf O Hf O Hf Hf O O O Hf O Hf Hf O O O O Hf O O O O O O Hf O O Hf O O Hf O O Hf Hf O O O O O Y Sr O O Sr Y Sr O O Sr O O Sr Sr O", "tags": "10001100010110110101101110011001111100011100111000100111100001000000010011211212221112221112221121211221212112211211211221221222211222112112221111111111111111111", "positions_angstrom": [[1.217, 2.944, 10.336], [8.499, 0.38, 6.427], [6.005, 5.307, 8.02], [9.253, 5.872, 6.962], [5.35, 0.848, 12.191], [6.797, 3.671, 10.024], [2.183, 1.842, 8.208], [8.112, 10.235, 7.87], [0.698, 2.908, 6.288], [6.402, 8.784, 9.061], [9.8, 2.844, 7.135], [0.004, 6.209, 10.617], [0.945, 1.759, 9.292], [5.594, 0.103, 7.401], [2.702, 5.836, 11.215], [7.854, 2.496, 13.349], [1.512, 9.627, 7.877], [6.476, 7.873, 10.398], [10.091, 1.973, 8.471], [9.48, 7.215, 9.81], [4.297, 4.336, 9.695], [7.318, 10.379, 5.415], [6.313, 0.734, 9.872], [4.29, 5.415, 11.008], [6.356, 9.031, 11.582], [7.854, 5.862, 6.13], [1.434, 7.113, 6.113], [9.194, 0.212, 14.063], [1.178, 9.335, 12.074], [1.994, 0.681, 5.848], [9.397, 4.352, 7.501], [1.081, 9.327, 10.524], [8.882, 1.339, 12.94], [1.082, 2.878, 11.998], [8.131, 0.499, 11.707], [5.285, 6.761, 10.631], [5.011, 2.874, 6.212], [5.503, 6.865, 5.912], [4.252, 7.87, 5.92], [7.973, 7.166, 10.528], [8.432, 6.29, 13.962], [1.152, 0.403, 10.083], [9.069, 6.907, 8.226], [4.816, 9.271, 5.204], [10.211, 8.665, 9.888], [2.454, 8.578, 9.868], [6.15, 4.243, 16.17], [2.5, 8.381, 8.268], [2.096, 2.129, 6.604], [8.59, 2.023, 6.405], [7.603, 6.723, 15.301], [5.71, 4.23, 5.631], [5.738, 3.947, 8.896], [1.149, 5.922, 11.839], [0.987, 6.834, 13.13], [6.58, 0.201, 11.435], [0.703, 4.418, 12.405], [1.685, 7.072, 7.733], [0.053, 6.23, 5.994], [9.991, 10.393, 6.121], [1.025, 9.971, 6.347], [4.969, 4.683, 12.253], [6.66, 10.376, 8.583], [6.28, 5.552, 6.419], [3.852, 8.416, 7.387], [5.303, 1.534, 5.33], [3.381, 3.003, 6.178], [5.571, 2.79, 7.757], [1.128, 8.597, 5.518], [10.302, 1.967, 12.372], [5.718, 0.02, 5.778], [2.946, 6.941, 5.427], [7.075, 8.274, 15.43], [4.205, 8.119, 18.023], [5.979, 7.967, 21.623], [0.441, 6.612, 18.976], [5.861, 7.028, 17.826], [5.977, 2.72, 21.624], [2.534, 6.987, 17.787], [7.73, 2.394, 23.435], [7.729, 7.645, 23.436], [4.227, 3.834, 21.918], [6.313, 5.619, 15.329], [4.175, 1.448, 19.52], [9.459, 0.14, 19.27], [9.478, 7.968, 21.619], [0.736, -0.048, 23.382], [7.728, 9.083, 21.909], [2.426, 5.542, 19.259], [2.484, 0.3, 19.375], [7.834, 2.844, 18.148], [9.481, -0.007, 21.428], [4.23, -0.048, 23.382], [2.475, 2.721, 21.625], [7.835, 6.664, 19.354], [7.781, 1.367, 19.624], [4.229, 9.082, 21.91], [6.112, -0.887, 17.726], [0.726, 2.392, 23.442], [9.298, 1.489, 17.621], [0.738, -1.18, 19.733], [5.978, 5.244, 21.433], [2.478, 6.498, 23.014], [4.289, 4.133, 19.724], [2.477, 1.245, 23.01], [4.24, 2.941, 18.039], [9.478, 1.247, 23.01], [4.225, -1.113, 19.696], [7.603, 8.144, 17.896], [0.724, 7.645, 23.436], [0.728, 3.832, 21.917], [9.431, 5.383, 19.361], [6.056, 4.4, 17.821], [2.48, -0.002, 21.422], [0.732, 4.174, 19.797], [0.823, 8.221, 17.791], [4.224, 2.392, 23.438], [5.94, 5.678, 19.395], [3.26, 0.025, 16.025], [9.481, 2.717, 21.623], [7.721, -0.045, 23.38], [9.418, 9.195, 17.783], [0.734, 5.204, 23.386], [0.727, 9.084, 21.909], [7.704, -1.172, 19.738], [2.483, 5.248, 21.43], [2.476, 7.972, 21.628], [9.478, 5.244, 21.432], [7.73, 5.204, 23.388], [9.478, 4.165, 17.767], [6.002, 0.326, 19.332], [5.976, -0.006, 21.424], [4.229, 7.642, 23.436], [5.979, 6.496, 23.014], [2.529, 4.182, 17.799], [7.715, 4.102, 19.792], [9.478, 6.5, 23.012], [6.026, 1.796, 17.848], [2.397, -0.924, 17.764], [5.976, 1.247, 23.008], [7.73, 3.834, 21.915], [4.228, 5.201, 23.392], [1.879, -0.032, 14.74], [4.17, 6.649, 19.622], [7.404, 3.226, 16.082], [4.0, 8.641, 16.046], [0.734, 2.823, 17.962], [3.856, 1.873, 10.501], [4.707, 3.536, 15.958], [2.534, 2.433, 12.467], [-0.0, 5.738, 15.109], [0.399, 9.164, 14.032], [4.595, 2.619, 13.748], [0.494, 7.907, 15.869], [2.745, 1.582, 17.4], [5.163, 8.761, 14.023], [8.483, 6.603, 16.687], [4.89, 0.539, 15.028], [7.312, 0.655, 15.73], [7.524, 4.634, 12.173], [0.747, 1.322, 19.444]]}, "run_times": ["melt and quench of 2 cells with the learned potential PET-MAD, 64 runs (161 atoms): 2,506 to 7,075 s each on 4 vCPUs (AMD EPYC, Intel Xeon).", "r²SCAN relaxation, 128 runs (161 atoms): 135 to 1,122 s each on 16 vCPUs (AMD EPYC, Intel Xeon).", "HSE06 single point, 4 runs (161 atoms): 545 to 1,214 s each on 16 vCPUs (AMD EPYC, Intel Xeon)."]}